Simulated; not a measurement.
{"formula": "TlAg2GaTe4", "space_group": "I-4", "property": "electric field gradients and quadrupole couplings", "method": {"name": "r²SCAN+rVV10", "program": "dft", "known_error": "In our tests on 74 crystals, 83 quadrupole couplings of various elements lay typically 10% from the measured ones, and within 25% four times in five, though small ones can be far off."}, "notes": ["The gradients are for atoms at rest. Vzz is the tensor's principal value of largest size. A coupling is the size of eQVzz/h, for the isotope's tabulated quadrupole moment Q (Stone, IAEA, INDC(NDS)-0833, 2021). A site's number counts its element's sites in the structure's order.", "Spin–orbit coupling is left out, which can move the gradients at and beside Tl and Te. In our tests it moved some heavy elements' by next to nothing, and Bi's in Bi₂Se₃ by over half.", "We haven't compared a gradient at Tl with measurement, so the known error doesn't cover it.", "The remaining notes are on the crystal's structure and ground state.", "r²SCAN+rVV10 puts Cu's and Ag's filled d levels too high, so such a compound's gap is typically 0.6 to 1.1 eV too narrow, and can close.", "With spin–orbit coupling a gap in r²SCAN+rVV10 is usually too narrow, so it needn't be nearer the real one than the gap without."], "values": {"sites": {"Tl": {"Vzz_1e21_V_per_m2": -2.22, "asymmetry": 0.0}, "Ag1": {"Vzz_1e21_V_per_m2": -0.48, "asymmetry": 0.0}, "Ag2": {"Vzz_1e21_V_per_m2": 3.26, "asymmetry": 0.0}, "Ga": {"Vzz_1e21_V_per_m2": 0.36, "asymmetry": 0.0, "Vzz_axis": "along c", "isotope": "69Ga", "quadrupole_coupling_size_MHz": 1.5, "highest_NQR_line_MHz": 0.752}, "Te": {"Vzz_1e21_V_per_m2": -28.6, "asymmetry": 0.73}}}, "structure": {"cell": {"a": 6.408, "c": 12.586}, "sites": [["Tl", "2a", 0, 0, 0], ["Ag", "2b", 0, 0, 0.5], ["Ag", "2c", 0, 0.5, 0.25], ["Ga", "2d", 0, 0.5, 0.75], ["Te", "8g", 0.2323, 0.2519, 0.6326]], "relaxed_in": "r²SCAN+rVV10", "starting_structure": "a calculated one, made by putting other elements into a structure from the Materials Project or the Crystallography Open Database and relaxing it with the learned potential PET-OMat"}, "ground_state": {"method": "r²SCAN+rVV10", "program": "dft", "energy_above_hull_meV_per_atom": 47, "magnetic_order": "none"}, "notes_on_the_results": {"notes": ["By Löwdin's projections, Ga's p orbital along the axis of Vzz holds 0.62 electrons, and the two across it 0.63 each on average. These counts move charge from anions to cations, so they compare only between sites with like neighbours, and to about 0.03 electron. In our tests an imbalance of under 0.2 electron followed the gradient poorly."]}, "run_times": {"this_property": ["r²SCAN+rVV10 single point with electric field gradients (8 atoms, 144 k-points): 40 s on 4 vCPUs (Intel Xeon).", "r²SCAN+rVV10 single point (8 atoms, 144 k-points): 52 s on 4 vCPUs (Intel Xeon).", "Together these used 6.1 vCPU-minutes."]}}